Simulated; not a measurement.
{"formula": "Hg2Nb2O7", "space_group": "Fd-3m", "property": "effective masses", "method": {"name": "r²SCAN without spin–orbit coupling or phonons, as the bare bands' conductivity masses, averaged over each edge's carriers at 300 K", "program": "The DFT code and BoltzTraP2 26.3.1"}, "notes": ["The distance to the next band is the least at one k-point, among the states within 0.1 eV of the edge.", "Spin–orbit coupling on its heavy atoms can change the masses markedly.", "Coordinates of k are in the reciprocal axes of the conventional cell."], "caution": "Some of these results are doubtful; see the notes after them.", "values": {"electron_mass_mₑ": 0.27, "electron_density_of_states_mass_mₑ": 0.26, "effective_density_of_conduction_states_at_300_K_per_cm3": 3.3e+18, "conduction_bottom_at": "Γ", "distance_to_the_next_conduction_band_eV": 2.45, "hole_mass_mₑ": 1.4, "hole_density_of_states_mass_mₑ": 11, "effective_density_of_valence_states_at_300_K_per_cm3": 8.9e+20, "valence_top_at": "near k = (0.4, 0.4, 0)", "distance_to_the_next_valence_band_eV": 0.0}, "structure": {"origin_choice": 2, "cell": {"a": 10.483}, "sites": [["Hg", "16c", 0, 0, 0], ["Nb", "16d", 0.5, 0.5, 0.5], ["O", "8a", 0.125, 0.125, 0.125], ["O", "48f", 0.4351, 0.125, 0.125]], "relaxed_in": "r²SCAN", "starting_structure": "a calculated one from the Materials Project"}, "ground_state": {"method": "r²SCAN", "program": "dft", "energy_above_hull_meV_per_atom": 0, "magnetic_order": "none"}, "notes_on_the_results": {"notes": ["The gap of these bands, 1.04 eV, is well under HSE06's with spin–orbit coupling, 1.97, so a light band's mass is probably too light.", "The remaining notes are on the crystal's structure and ground state.", "At its size, the gap in r²SCAN is typically 20 to 40% too narrow, by our tests, and can be under half the real one."], "on_the_method": {"known_error": "These bands' gap is far from HSE06's, which our tests don't cover, and a light band's mass can then be off by a factor of two or more."}}, "run_times": {"this_property": ["r²SCAN single point with band energies, 2 runs (22 atoms, 3×3×3 k-mesh): 7 s (bands at 1 k-point) and 13 s (bands at 16 k-points) on 4 vCPUs (AMD EPYC).", "r²SCAN single point with band energies, 5 runs (22 atoms, 3×3×3 k-mesh): from 11 s (bands at 92 k-points) to 44 s (bands at 320 k-points) on 16 vCPUs (AMD EPYC), summing to 2.1 min.", "BoltzTraP2, band interpolation and Boltzmann transport (22 atoms, 12 bands, 472 irreducible k-points): 13 s on 4 vCPUs (Intel Xeon).", "Together these used 36 vCPU-minutes."]}}